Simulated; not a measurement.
{"formula": "MoNi2Rh", "space_group": "Pnma", "property": "relaxed structure and formation energy", "method": {"name": "r²SCAN", "program": "dft", "known_error": "On alloys and other crystals with few anions or none in our tests, it missed measured formation enthalpies by 0.05 eV per atom and volumes by 1.5% on average. Its competing phases and elements may have used any of our builds. Put on one zero, their energies agreed within 0.13 meV per atom in nine of ten, but about one magnetic run in fifty ended in another state."}, "notes": ["A learned potential took the relaxation's first steps, and DFT finished it. No distortion of lower symmetry was looked for, except any that an order of spins or orbitals brings, so the crystal may be unstable against one.", "The hull is built from a list of measured and predicted phases of these elements, in the same method. Most of those were relaxed by a learned potential and then loosely by DFT, which in a few left the potential's cell as it was.", "In our tests the cohesive energies of 22 transition metals missed by 0.4 eV per atom on average, and a compound carries its elements' errors in proportion.", "The states at the Fermi level are averaged over about 0.1 eV.", "A label such as Ni1 counts that element's sites, in the structure's order.", "The formation energy is relative to bcc Mo, ferromagnetic fcc Ni and fcc Rh.", "Our list of phases has no other structure of this formula, so none was compared."], "values": {"formation_energy_eV_per_atom": -0.133, "energy_above_hull_meV_per_atom": 0, "cohesive_energy_eV_per_atom": 5.23, "band_gap_eV": 0.0, "states_at_fermi_level_per_eV_per_atom": 0.68, "unenhanced_sommerfeld_coefficient_mJ_per_K2_per_mol_of_atoms": 1.59, "density_g_per_cm3": 10.56, "volume_Å3_per_atom": 12.43, "magnetic_order": "none", "dimensions_of_bonding": 3, "is_polar": false, "nearest_neighbours_Å": {"Mo–Ni": 2.52, "Ni–Rh": 2.57}, "neighbours": {"Mo": "8 Ni at 2.52 to 2.70 Å and 4 Rh (1 at 2.61, 2 at 2.62 and 1 at 2.65 Å) [anticuboctahedron]", "Ni1": "4 Mo (1 at 2.52, 2 at 2.56 and 1 at 2.65 Å), 4 Ni (2 at 2.55, 1 at 2.58 and 1 at 2.69 Å) and 4 Rh (1 at 2.60, 2 at 2.62 and 1 at 2.65 Å) [anticuboctahedron]", "Ni2": "4 Mo (1 at 2.53, 2 at 2.59 and 1 at 2.70 Å), 4 Ni (2 at 2.55, 1 at 2.58 and 1 at 2.69 Å) and 4 Rh (1 at 2.57 and 3 at 2.60 Å) [anticuboctahedron]", "Rh": "8 Ni at 2.57 to 2.65 Å and 4 Mo (1 at 2.61, 2 at 2.62 and 1 at 2.65 Å) [anticuboctahedron]"}, "shortest_distances_of_other_pairs_Å": {"Mo–Mo": 3.59, "Rh–Rh": 3.65}, "lowest_mixture_of_other_formulas": [{"formula": "MoNi3", "space_group": "Pmmn", "share_of_atoms": 0.5, "formation_energy_eV_per_atom": -0.054, "structure_is_from": "the Materials Project"}, {"formula": "MoNiRh2", "space_group": "Pmmn", "share_of_atoms": 0.5, "formation_energy_eV_per_atom": -0.209, "structure_is_from": "Alexandria"}], "energy_above_that_mixture_meV_per_atom": -1}, "structure": {"cell": {"a": 9.137, "b": 4.211, "c": 5.171}, "sites": [["Mo", "4c", 0.0771, 0.25, 0.2457], ["Ni", "4c", 0.0821, 0.25, 0.7583], ["Ni", "4c", 0.3364, 0.25, 0.4973], ["Rh", "4c", 0.3311, 0.25, 0.9996]], "relaxed_in": "r²SCAN", "before_relaxation": {"source": "a guess, made by putting other elements into another crystal's structure, and relaxing or resizing it with learned potentials", "space_group": "Pnma", "cell": {"a": 9.141, "b": 4.222, "c": 5.181}, "sites": [["Mo", "4c", 0.0777, 0.25, 0.2461], ["Ni", "4c", 0.0826, 0.25, 0.7594], ["Ni", "4c", 0.3354, 0.25, 0.4972], ["Rh", "4c", 0.3329, 0.25, 0.9974]]}}, "notes_on_the_results": {"notes": ["The relaxed crystal is itself among the listed phases, one built by analogy with a form of MoNi₂Ir.", "No lower state came from starting with parallel or opposed spins."]}, "run_times": {"relaxation_and_ground_state": ["The learned potential PET-OMat, first guess at the structure, which DFT may not use (16 atoms): 10 s on 4 vCPUs (Intel Xeon).", "r²SCAN single point, 2 runs (16 atoms): 16 s (168 k-points, light settings) and 20 s (48 k-points, spin-polarised) on 4 vCPUs (AMD EPYC).", "r²SCAN single point, 9 runs (16 atoms): from 9 s to 33 s (both of those: 168 k-points, spin-polarised, light settings) on 16 vCPUs, summing to 2.3 min.", "r²SCAN relaxation, 2 runs (16 atoms): 10 s (180 k-points, 5 steps) and 35 s (448 k-points, 4 steps) on 16 vCPUs (AMD EPYC).", "r²SCAN single point with band energies (16 atoms, 252 k-points, bands at 210 k-points): 18 s on 16 vCPUs (AMD EPYC).", "Together these used 56 vCPU-minutes."]}}